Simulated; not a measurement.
{"formula": "La3YSe6", "space_group": "P2_1/c", "property": "point defect", "of": {"defect": "La vacancy", "site": ["La", "4e", 0.2933, 0.0987, 0.7528]}, "method": {"name": "r²SCAN+rVV10 supercell at one k-point, searched from several starting structures in PBEsol, corrected for its size, and set against HSE06's band edges", "program": "VASP 6.6.1, with our DFT code for the band edges and the permittivity, and pydefect 0.10.1 for the correction"}, "notes": ["Only the nearest neighbours are listed, so longer bonds may be left out.", "The remaining notes are on the crystal's structure and ground state.", "The gap in r²SCAN+rVV10 is typically 20 to 30% too narrow, by our tests."], "caution": "Some of these results are doubtful; see the notes after them.", "values": {"stable_charges": null, "transition_levels": null, "formation_energy_with_fermi_level_at_valence_band_top_eV": null, "formation_energy_with_fermi_level_in_mid_gap_eV": null}, "structure": {"cell": {"a": 7.087, "b": 7.842, "c": 12.654, "beta": 122.93}, "sites": [["La", "2a", 0, 0, 0], ["La", "4e", 0.2933, 0.0987, 0.7528], ["Y", "2d", 0.5, 0, 0.5], ["Se", "4e", 0.102, 0.0615, 0.258], ["Se", "4e", 0.2563, 0.679, 0.0775], ["Se", "4e", 0.4114, 0.188, 0.0766]], "relaxed_in": "r²SCAN+rVV10", "starting_structure": "a calculated one from the Alexandria database"}, "ground_state": {"method": "r²SCAN+rVV10", "program": "our DFT code", "energy_above_hull_meV_per_atom": 76, "magnetic_order": "none"}, "notes_on_the_results": {"notes": ["Charges from +1 to −3 were calculated, in a supercell of 60 atoms whose images lie 10.6 Å apart. There, at one mean-value k-point, away from Γ, VASP relaxed 38 defect structures with PBEsol, and then, with r²SCAN+rVV10, the best at each charge that the defect held. A relaxation stops, often at its first step in the second functional, once it is predicted to gain under 4 meV more in the first or 8 meV in the second, and that gain is counted. One that runs out of steps may have up to 50 meV left. The size correction (after Kumagai and Oba) uses a static permittivity taken as 20 to 22 by axis. In our DFT code's perturbation theory with r²SCAN a polar vibration is too near zero in frequency to fix the permittivity, and that vibration is taken as real and very soft. Of two sites it is on the one that is lowest at a charge of −3, by 0.37 eV in PBEsol. Its other charges were started only there, and on another site its levels may differ.", "The band edges are HSE06's, by our DFT code, 2.7 eV apart. Aligned by the mean electrostatic potential, HSE06's valence-band top lies 0.24 eV below r²SCAN+rVV10's, and its conduction-band bottom 0.18 eV above r²SCAN+rVV10's, whose gap is 2.25 eV with the supercell's settings. Unless it is said below, a deep level stays put while those edges move, so its depth changes by that edge's shift.", "The defect's levels aren't settled, since at a charge of +1 the whole cell rearranged. Started from the same rearrangement, the perfect supercell gains nothing that matters in PBEsol, so the rearrangement is the defect's own, and reaches too far for this cell.", "The study goes on without counting those runs of the defect, so none of the numbers below is settled. As the Fermi level rises through the gap, the defect's charge goes from +1 to −1, then −2, then −3. (+1/−1) isn't settled: at a charge of 0, its hole might trap itself in so polar a crystal, and no distortion that would trap it was calculated. Whatever that state's energy, the charges +1 and −1 cross 0.16 eV above the valence-band top and 2.49 eV below the conduction-band bottom, so the acceptor level is at least that deep. The charge of +1 may not be stable at all, since the state at a charge of 0 may lie lower. (−1/−2) lies 0.99 eV above the valence-band top and 1.67 eV below the conduction-band bottom. (−2/−3) lies 1.10 eV above the valence-band top and 1.55 eV below the conduction-band bottom: its hole traps itself on a pair of Se that were 3.55 Å apart. That comes from the closed shell's own orbital, counted from the band edge, which avoids the self-interaction that spreads such a carrier. This level moves with that edge, so HSE06's shift is no part of its depth.", "At a charge of −3, its 6 nearest Se (at first 3.00 to 3.24 Å away) move by up to 0.6 Å outwards and 0.1 Å inwards. At a charge of −1, its 6 nearest Se (at first 3.00 to 3.24 Å away) move by up to 0.7 Å outwards and 0.4 Å inwards, and two Se have formed a bond of 2.36 Å. At a charge of +1, one Se atom nearby moves 3.0 Å, into the empty site, and then has 2 Se at 2.37 Å. At a charge of −2 the defect has the trapped hole. It is shared by two Se, which close from 3.55 to 2.95 Å and hold 36% and 32% of its orbital.", "Formation energy, not settled: 0.72 eV with the Fermi level in mid-gap (2.28 eV at the valence-band top and −3.27 eV at the conduction-band bottom), under the conditions of growth that favour the defect most, with a chemical potential, counted from the element at 0 K, of −5.12 eV for La, in equilibrium with solid La₂Se₃ (structure by analogy) and solid La₁₀Se₁₉ from the Materials Project. Under the conditions that favour it least, it costs 2.31 eV more. Where the energy is below zero, the defect would form until it had moved the Fermi level. These energies put the crystal 70 meV per atom above its competing phases of other formulas, so it is taken as level with them, which narrows the chemical potentials' range or fixes them.", "At a charge of −2 the defect can capture an electron from the conduction-band bottom, which frees 1.55 eV. Its luminescence isn't settled, since its levels aren't, so these numbers are only for information. The atoms then move, by 6.1 amu^½ Å in mass-weighted distance, and give 0.66 eV to phonons, so the emission peaks at 0.90 eV. Of that relaxation, 0.11 eV is the correction for the cell's size, mostly for the ions' polarisation beyond it. The motion and its forces are only those within the cell. By the forces that set off that motion, the phonons' mean energy is 19 meV, and so the Huang–Rhys factor is 35. That makes the band 0.26 eV wide at half its height in the cold, and 0.44 eV at 300 K. The two states' parabolas cross 0.31 eV up, which is the classical barrier to capture without light. Any error in HSE06's gap passes into these energies.", "At a charge of +1 and −1 at least one starting structure didn't settle, or rearranged the whole cell, and is left out. At a charge of −1 or above, the vacancy's holes can bond the anions around it in many ways. So further starting structures brought those anions together, or moved one towards the empty site. The most promising new structures, if any, were also relaxed in r²SCAN+rVV10, and count where it finds them clearly lower. A still lower one isn't ruled out. Much of the conduction-band bottom lies on La, whose 4f levels r²SCAN+rVV10 misplaces, so the defect's levels are less sure than usual.", "These further numbers aren't settled. Another state at a charge of +1 isn't counted, since the whole cell rearranged. If it is counted, then by r²SCAN+rVV10's own states, at +1, 0, −1, −2 and −3, without the trapped one, (0/−1) lies 0.82 eV inside the valence band, and (+1/−1) lies 0.38 eV above the valence-band top.", "The remaining notes are on the crystal's structure and ground state.", "The crystal lies 76 meV per atom above another structure of this formula, one built by analogy with a form of La₃LuSe₆, in space group Pnnm."], "on_the_method": {"known_error": "This sort of defect wasn't checked systematically, but donors' levels deeper than 0.1 eV were 0.4 eV from measured ones on average, and anion vacancies' 0.6 eV; formation energies were 0.5 eV off for Schottky and Frenkel pairs, nearly all in halides, and a like calculation of neutral oxygen vacancies was 0.8 eV off."}}, "run_times": {"this_property": ["Our DFT code, r²SCAN single point (20 atoms, 24 k-points): 26 s on 4 vCPUs (Intel Xeon).", "Our DFT code, r²SCAN single point (20 atoms, 72 k-points): 17 s on 16 vCPUs (Intel Xeon).", "Our DFT code, r²SCAN single point with band energies, 3 runs (20 atoms): from 14 s (36 k-points, bands at 4 k-points) to 28 s (24 k-points, bands at 10 k-points) on 16 vCPUs (Intel Xeon), summing to 69 s.", "Our DFT code, HSE06 single point with band energies (20 atoms, 24 k-points, bands at 1 k-point): 5.7 min on 32 vCPUs (Intel Xeon).", "Our DFT code, r²SCAN DFPT Γ-point phonons, permittivity and Born charges with their ground state (20 atoms, 24 k-points, further k-points of its own for the field's response): 3.4 min on 16 vCPUs (Intel Xeon).", "pydefect, finite-size charge corrections, 49 runs: 1 to 7 s each on 4 vCPUs, summing to 2.1 min.", "Its runs, timed or not, include those on the perfect crystal, and any on an element, but not those behind its hull of competing phases."]}}